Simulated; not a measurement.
{"material": "amorphous SiO₂/largely crystalline HfO₂ with an oxide layer of 75% Lu and 25% Sr", "family": "dipole layers between amorphous silica and largely crystalline hafnia", "design": {"dopant": "Lu", "codopant": "Sr", "share": 25}, "added_cations_1e14_per_cm2": {"Lu": 5.44, "Sr": 1.81}, "method": "Learned potentials made this structure. NEP89 quenched the two films, and PET-MAD relaxed them, and then, with every mass set to 25 u, melted the middle of the stack at 5000 K, held it at 3200 K for 4.5 ps, cooled it to 1400 K in 9 ps and then to 100 K, and relaxed it. r²SCAN at 500 eV (PAW, Γ point, dipole correction) then relaxed it for up to 12 steps, towards 0.12 eV/Å. Atoms tagged 0 stayed where the potentials put them, and those tagged 2 moved as one body. The undoped stacks' and crystalline oxides' values were calculated beforehand in the DFT code, with the same PAW files. A threshold shift is the vacuum step of a blank, which is the same stack with a layer of HfO₂, less this stack's.", "check_against_measurements": "This method missed its check: for six elements, differences between mean shifts were 0.32 V off, where 0.25 was allowed and predicting no change gives 0.44. That supports a large change's direction, and not its size. The other quantities are unchecked. No measured shift was compared for Lu. Measured with Sr alone, in other stacks: the most negative of five caps of unknown dose (Kirsch et al., Applied Physics Letters, 2008), whose shifts were 0.25 to 0.6 V in size (Sivasubramani et al., VLSI Symposium 2007).", "limits": "There is no silicon channel, gate metal or fixed charge, and the layer was put at the interface by hand. The potentials have no explicit long-range electrostatics. PET-MAD's energies favour large dipoles more than r²SCAN's do, so it probably exaggerates differences between layers. The slab's free faces can set its gap. The melt's height is fixed by an assumed volume for each oxide, which the added thickness mostly repeats.", "note": "This is one small glass. Its step scatters from glass to glass by 0.6 to 1.2 V, depending on the layer, so only the mean of many is a prediction. A state's shares are as the DFT code divides it among the atoms, and another division would give other shares.", "zero_of_the_shifts": "The blank only adds HfO₂ to HfO₂, which should shift nothing, yet its vacuum step lies 0.26 ± 0.05 V from that of the stack with no layer, for an unknown cause. So the zero of these shifts is unsure by about that much, and those from the blank were mostly more negative than the measured ones.", "threshold_shift_of_all_cells_V": {"mean": -0.418, "standard_error": 0.079, "cells": 126, "mean_from_the_stack_with_no_layer": -0.154}, "r2SCAN": {"vacuum_step_hafnia_less_silica_eV": -1.68, "slab_gap_eV": 3.877, "highest_filled_state_shares": {"Si": 0.0, "O": 0.94, "Hf": 0.03, "Lu": 0.01, "Sr": 0.02}, "lowest_empty_state_shares": {"Si": 0.0, "O": 0.45, "Hf": 0.52, "Lu": 0.02, "Sr": 0.01}, "threshold_shift_V": 0.287, "largest_force_left_eV_per_angstrom": 1.42, "dopants": {"Lu": {"effective_coordination_number": 5.36, "oxygen_bond_angstrom": 2.213, "share_of_its_oxygens_on_Si": 0.44, "share_of_its_oxygens_on_Hf": 0.67}, "Sr": {"effective_coordination_number": 6.5, "oxygen_bond_angstrom": 2.554, "share_of_its_oxygens_on_Si": 0.25, "share_of_its_oxygens_on_Hf": 0.92}}, "Si_O_Si_bridges": 40, "oxygens_on_one_Si": 15, "O_O_bonds": 0}, "structure_from_the_learned_potentials": {"cell_angstrom": [10.5, 10.5, 29.0], "elements": "Si O O O O O O O O O Si Si O Si O O O O O Si O O Si Si Si O O Si O O O O O Si Si Si Si O O O Si O Si O O Si O Si O O O O O O O Si Si O O Si O Si Si O O Si O O O O O Si Hf Hf O Hf Hf O O O Hf O Hf O O O O O O O O O O O Hf Hf O O O O O O O O O O O Hf O O O Hf O Hf Hf O Hf O O Hf O Hf Hf O O Hf O O Hf O O Hf Hf O Hf O O O Hf O Hf O O Hf Lu Sr Lu O O O Lu O O O Lu O O Sr O Lu Lu O O", "tags": "0100100000001111101000011001101000111101010101101010101100100110000111101112121222122222222111221122211212211212121112121222111221112121111212211111111111111111111", "positions_angstrom": [[1.001, 0.464, 6.412], [0.382, 9.715, 10.62], [0.733, 9.462, 5.786], [10.414, 1.648, 6.071], [1.671, 8.724, 13.404], [9.079, 9.995, 8.749], [3.467, 5.588, 7.624], [7.79, 6.24, 5.424], [2.524, 7.428, 5.799], [0.857, 7.606, 7.737], [3.625, 1.691, 6.876], [9.263, 5.832, 6.007], [0.894, 3.917, 15.005], [6.11, 9.438, 11.506], [9.02, 2.678, 14.329], [4.962, 5.478, 12.039], [0.857, 0.386, 14.191], [1.061, 4.887, 7.974], [1.827, 1.736, 11.368], [0.24, 6.236, 8.367], [2.949, 3.075, 7.362], [9.174, 3.035, 8.104], [0.988, 7.881, 6.135], [4.853, 4.135, 13.01], [1.265, 4.984, 10.807], [4.939, 6.402, 5.476], [7.831, 2.153, 6.046], [0.274, 2.141, 11.157], [4.34, 4.693, 14.485], [4.55, 7.909, 7.556], [4.879, 3.56, 18.37], [6.599, 3.22, 8.104], [0.977, 0.293, 8.018], [2.572, 4.368, 8.237], [9.768, 3.997, 14.792], [0.008, 0.059, 9.321], [8.458, 6.42, 13.253], [7.495, 9.192, 10.655], [10.41, 6.859, 5.414], [5.769, 8.039, 12.27], [3.802, 6.824, 6.591], [9.485, 7.61, 12.886], [9.294, 2.764, 6.48], [7.799, 3.261, 10.602], [5.089, 1.95, 6.208], [5.999, 6.587, 11.484], [2.525, 4.355, 9.867], [7.906, 3.385, 9.081], [0.225, 3.761, 11.163], [3.947, 0.714, 8.109], [4.409, 1.544, 10.545], [9.305, 6.053, 7.631], [10.34, 1.63, 9.702], [6.349, 5.993, 7.586], [0.344, 6.123, 9.975], [3.358, 1.655, 11.831], [7.565, 9.588, 9.08], [6.233, 4.165, 5.649], [7.497, 6.136, 11.957], [6.339, 5.727, 5.979], [6.504, 0.295, 8.854], [4.913, 0.464, 9.412], [2.293, 10.155, 13.954], [2.498, 0.951, 5.964], [7.126, 8.416, 8.061], [6.422, 2.822, 6.517], [9.533, 4.225, 5.754], [9.515, 5.194, 13.646], [5.817, 6.91, 9.885], [3.76, 3.048, 12.535], [4.915, 9.632, 10.382], [5.906, 7.376, 8.291], [1.68, 6.052, 19.376], [5.304, 5.566, 18.739], [1.065, 9.048, 17.0], [8.827, 7.316, 23.157], [1.708, 9.358, 19.002], [1.823, 8.57, 21.573], [3.533, 9.68, 20.027], [1.826, 0.596, 21.767], [3.576, 9.983, 22.056], [5.326, 8.571, 21.575], [5.354, 9.235, 19.274], [0.079, 6.166, 23.58], [3.576, 3.36, 23.528], [8.826, 5.844, 21.771], [0.076, 8.606, 23.529], [5.324, 3.32, 21.571], [7.072, 3.358, 23.527], [7.075, 8.609, 23.532], [3.577, 0.92, 23.581], [1.7, 4.845, 17.774], [4.591, 9.247, 17.468], [5.1, 7.941, 15.143], [3.576, 4.731, 22.056], [0.076, 9.981, 22.059], [8.516, 8.23, 17.53], [10.229, 2.246, 18.76], [0.077, 3.358, 23.526], [7.075, 0.919, 23.586], [1.826, 3.321, 21.571], [7.368, 9.768, 19.81], [5.154, 0.872, 18.744], [3.577, 6.169, 23.584], [2.661, 7.599, 18.534], [8.825, 8.571, 21.575], [5.328, 0.595, 21.767], [9.729, 9.092, 16.138], [6.192, 7.348, 19.212], [5.325, 5.845, 21.768], [0.256, 4.705, 20.027], [7.076, 9.981, 22.061], [9.242, 0.294, 17.135], [1.828, 7.316, 23.155], [5.807, 2.521, 19.648], [6.459, 0.095, 12.598], [9.022, 0.687, 19.0], [8.825, 0.594, 21.772], [0.178, 7.524, 19.491], [5.327, 2.066, 23.155], [8.742, 5.943, 18.642], [8.826, 2.067, 23.156], [5.325, 7.316, 23.157], [7.074, 6.17, 23.581], [3.536, 5.231, 19.923], [4.133, 0.788, 16.87], [5.697, 0.746, 15.692], [0.077, 0.919, 23.582], [1.827, 2.068, 23.154], [7.488, 6.476, 14.606], [10.46, 10.064, 19.904], [8.561, 6.216, 16.647], [7.074, 4.732, 22.056], [3.053, 2.554, 16.428], [0.077, 4.732, 22.056], [6.631, 5.642, 16.995], [6.808, 4.531, 19.905], [2.282, 6.406, 15.251], [8.696, 7.751, 19.496], [1.829, 5.846, 21.764], [2.621, 4.546, 16.032], [3.572, 8.61, 23.526], [8.825, 3.32, 21.572], [5.528, 6.088, 15.388], [7.772, 2.168, 12.716], [2.067, 2.736, 19.184], [0.938, 6.691, 13.691], [3.341, 0.394, 12.885], [4.172, 5.89, 16.947], [6.301, 3.515, 13.194], [3.087, 8.034, 16.398], [2.294, 0.56, 18.112], [8.579, 9.644, 14.555], [7.648, 2.127, 19.2], [8.94, 3.902, 19.283], [9.712, 1.367, 12.116], [9.22, 4.386, 16.294], [0.689, 1.626, 16.264], [1.797, 5.662, 12.122], [6.393, 9.669, 14.639], [10.172, 9.717, 12.647], [9.981, 7.154, 15.578], [3.105, 10.062, 15.362]]}, "structure_after_r2SCAN": {"cell_angstrom": [10.5, 10.5, 29.0], "elements": "Si O O O O O O O O O Si Si O Si O O O O O Si O O Si Si Si O O Si O O O O O Si Si Si Si O O O Si O Si O O Si O Si O O O O O O O Si Si O O Si O Si Si O O Si O O O O O Si Hf Hf O Hf Hf O O O Hf O Hf O O O O O O O O O O O Hf Hf O O O O O O O O O O O Hf O O O Hf O Hf Hf O Hf O O Hf O Hf Hf O O Hf O O Hf O O Hf Hf O Hf O O O Hf O Hf O O Hf Lu Sr Lu O O O Lu O O O Lu O O Sr O Lu Lu O O", "tags": "0100100000001111101000011001101000111101010101101010101100100110000111101112121222122222222111221122211212211212121112121222111221112121111212211111111111111111111", "positions_angstrom": [[1.001, 0.464, 6.412], [0.467, 9.806, 10.571], [0.733, 9.462, 5.786], [10.414, 1.648, 6.071], [1.94, 8.96, 13.256], [9.079, 9.995, 8.749], [3.467, 5.588, 7.624], [7.79, 6.24, 5.424], [2.524, 7.428, 5.799], [0.857, 7.606, 7.737], [3.625, 1.691, 6.876], [9.263, 5.832, 6.007], [1.308, 4.457, 14.875], [6.081, 9.386, 11.565], [9.568, 2.951, 14.831], [5.348, 5.253, 11.81], [1.127, 0.439, 14.303], [1.061, 4.887, 7.974], [1.864, 2.016, 11.372], [0.24, 6.236, 8.367], [2.949, 3.075, 7.362], [9.174, 3.035, 8.104], [0.988, 7.881, 6.135], [5.261, 4.085, 12.942], [1.324, 5.061, 10.778], [4.939, 6.402, 5.476], [7.831, 2.153, 6.046], [0.262, 2.315, 11.183], [4.769, 4.921, 14.309], [4.55, 7.909, 7.556], [5.401, 4.076, 18.096], [6.599, 3.22, 8.104], [0.977, 0.293, 8.018], [2.572, 4.368, 8.237], [10.163, 4.459, 14.89], [-0.007, 0.125, 9.298], [8.746, 6.686, 13.055], [7.458, 9.204, 10.66], [10.41, 6.859, 5.414], [5.737, 7.896, 12.162], [3.802, 6.824, 6.591], [9.786, 7.82, 12.64], [9.294, 2.764, 6.48], [7.866, 3.597, 10.6], [5.089, 1.95, 6.208], [6.191, 6.544, 11.365], [2.542, 4.351, 9.86], [7.906, 3.385, 9.081], [0.211, 3.923, 11.166], [3.947, 0.714, 8.109], [4.443, 1.708, 10.406], [9.305, 6.053, 7.631], [10.298, 1.662, 9.79], [6.349, 5.993, 7.586], [0.415, 6.203, 9.969], [3.44, 1.872, 11.686], [7.565, 9.588, 9.08], [6.233, 4.165, 5.649], [7.743, 6.292, 11.856], [6.339, 5.727, 5.979], [6.504, 0.295, 8.854], [4.935, 0.502, 9.405], [2.599, 10.339, 13.819], [2.498, 0.951, 5.964], [7.126, 8.416, 8.061], [6.422, 2.822, 6.517], [9.533, 4.225, 5.754], [9.717, 5.461, 13.643], [5.868, 6.905, 9.832], [4.037, 3.106, 12.555], [4.9, 9.732, 10.455], [5.906, 7.376, 8.291], [2.306, 6.578, 19.044], [5.883, 6.125, 18.452], [1.625, 9.435, 16.794], [9.434, 7.946, 22.769], [2.318, 9.862, 18.704], [2.43, 9.201, 21.184], [4.171, 10.318, 19.636], [2.434, 1.226, 21.379], [4.183, 10.613, 21.668], [5.933, 9.201, 21.186], [5.975, 9.822, 18.85], [0.686, 6.797, 23.192], [4.183, 3.99, 23.14], [9.433, 6.474, 21.383], [0.683, 9.236, 23.141], [5.931, 3.95, 21.183], [7.679, 3.989, 23.139], [7.682, 9.239, 23.144], [4.184, 1.55, 23.193], [2.296, 5.298, 17.524], [5.446, 9.796, 16.909], [5.34, 8.099, 14.821], [4.183, 5.362, 21.668], [0.683, 10.611, 21.671], [9.031, 8.899, 17.184], [10.917, 2.82, 18.429], [0.684, 3.988, 23.137], [7.682, 1.549, 23.198], [2.434, 3.951, 21.183], [7.944, 10.424, 19.446], [5.759, 1.463, 18.286], [4.184, 6.799, 23.195], [3.41, 8.153, 18.304], [9.432, 9.201, 21.186], [5.935, 1.225, 21.379], [10.392, 9.723, 15.762], [6.648, 7.943, 18.804], [5.932, 6.476, 21.38], [0.802, 5.35, 19.655], [7.683, 10.612, 21.673], [9.901, 0.846, 16.848], [2.435, 7.946, 22.766], [6.458, 3.08, 19.273], [6.436, -0.114, 12.776], [9.638, 1.342, 18.667], [9.432, 1.225, 21.384], [0.887, 8.121, 19.136], [5.934, 2.696, 22.767], [9.258, 6.699, 18.407], [9.433, 2.697, 22.768], [5.932, 7.946, 22.769], [7.681, 6.8, 23.193], [4.125, 5.75, 19.595], [4.744, 1.325, 16.46], [6.34, 1.313, 15.211], [0.684, 1.549, 23.194], [2.434, 2.698, 22.766], [7.876, 7.038, 14.431], [11.016, 10.599, 19.528], [8.977, 6.952, 16.416], [7.682, 5.362, 21.668], [3.63, 3.018, 16.078], [0.684, 5.362, 21.667], [7.142, 6.088, 16.732], [7.412, 5.103, 19.511], [2.743, 6.833, 15.007], [9.445, 8.487, 19.144], [2.436, 6.476, 21.376], [3.134, 5.024, 15.754], [4.179, 9.24, 23.138], [9.432, 3.951, 21.184], [5.987, 6.333, 15.103], [8.06, 1.923, 13.728], [2.792, 3.222, 18.866], [1.255, 6.937, 13.538], [3.428, 0.571, 12.652], [4.67, 6.289, 16.675], [6.672, 3.454, 13.324], [3.637, 8.398, 16.155], [2.938, 1.024, 17.698], [8.834, 10.264, 14.368], [8.267, 2.797, 18.597], [9.573, 4.578, 18.684], [9.808, 1.583, 12.298], [9.76, 5.064, 16.38], [1.288, 2.153, 16.018], [1.972, 5.724, 12.053], [6.688, 9.754, 14.795], [10.368, 9.889, 12.53], [10.432, 7.753, 15.27], [3.611, 10.41, 15.097]]}, "run_times": ["melt and quench of 2 cells with the learned potential PET-MAD, 64 runs (163 atoms): 2,035 to 5,457 s each on 4 vCPUs (AMD EPYC, Intel Xeon).", "r²SCAN relaxation, 127 runs (163 atoms): 138 to 1,285 s each on 16 vCPUs (AMD EPYC, Intel Xeon).", "HSE06 single point, 4 runs (163 atoms): 678 to 1,212 s each on 16 vCPUs (Intel Xeon)."]}